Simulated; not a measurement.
{"formula": "Mg4Ni2Ga3", "space_group": "C2/m", "property": "relaxed structure and formation energy", "method": {"name": "r²SCAN", "program": "dft", "known_error": "On alloys and other crystals with few anions or none in our tests, it missed measured formation enthalpies by 0.05 eV per atom and volumes by 1.5% on average. Its competing phases and elements may have used any of our builds. Put on one zero, their energies agreed within 0.13 meV per atom in nine of ten, but about one magnetic run in fifty ended in another state."}, "notes": ["A learned potential took the relaxation's first steps, and DFT finished it. No distortion of lower symmetry was looked for, except any that an order of spins or orbitals brings, so the crystal may be unstable against one.", "The hull is built from a list of measured and predicted phases of these elements, in the same method. Most of those were relaxed by a learned potential and then loosely by DFT, which in a few left the potential's cell as it was.", "In our tests the cohesive energies of 22 transition metals missed by 0.4 eV per atom on average, and a compound carries its elements' errors in proportion.", "The states at the Fermi level are averaged over about 0.1 eV.", "A label such as Mg1 counts that element's sites, in the structure's order.", "The formation energy is relative to hcp Mg, ferromagnetic fcc Ni and α-Ga.", "Our list of phases has no other structure of this formula, so none was compared."], "structure": {"cell": {"a": 13.493, "b": 4.089, "c": 5.456, "beta": 97.7}, "sites": [["Mg", "4i", 0.2204, 0, 0.1908], ["Mg", "4i", 0.4144, 0, 0.6298], ["Ni", "4i", 0.4105, 0, 0.1042], ["Ga", "2a", 0, 0, 0], ["Ga", "4i", 0.1348, 0, 0.6892]], "relaxed_in": "r²SCAN", "before_relaxation": {"source": "a calculated one from the Alexandria database", "space_group": "C2/m", "cell": {"a": 13.485, "b": 4.153, "c": 5.53, "beta": 98.15}, "sites": [["Mg", "4i", 0.2195, 0, 0.1875], ["Mg", "4i", 0.4143, 0, 0.6307], ["Ni", "4i", 0.409, 0, 0.1022], ["Ga", "2a", 0, 0, 0], ["Ga", "4i", 0.1339, 0, 0.6844]]}}, "values": {"formation_energy_eV_per_atom": -0.259, "energy_above_hull_meV_per_atom": 48, "cohesive_energy_eV_per_atom": 3.0, "band_gap_eV": 0.0, "states_at_fermi_level_per_eV_per_atom": 0.3, "unenhanced_sommerfeld_coefficient_mJ_per_K2_per_mol_of_atoms": 0.7, "density_g_per_cm3": 4.72, "volume_Å3_per_atom": 16.57, "magnetic_order": "none", "dimensions_of_bonding": 3, "is_polar": false, "nearest_neighbours_Å": {"Ni–Ga": 2.45, "Mg–Ni": 2.6}, "neighbours": {"Mg1": "3 Ni (1 at 2.67 and 2 at 3.02 Å), 5 Ga at 2.82 to 3.09 Å and 5 Mg (2 at 2.99, 2 at 3.10 and 1 at 3.30 Å)", "Mg2": "3 Ni (2 at 2.60 and 1 at 2.86 Å), 4 Ga (2 at 2.71 and 2 at 2.99 Å) and 4 Mg (1 at 2.87, 2 at 2.99 and 1 at 3.30 Å)", "Ni": "4 Ga (2 at 2.45 and 2 at 2.48 Å), 6 Mg at 2.60 to 3.02 Å and 1 Ni at 2.80 Å", "Ga1": "4 Ni at 2.48 Å, 2 Ga at 2.65 Å and 6 Mg (4 at 2.99 and 2 at 3.02 Å)", "Ga2": "2 Ni at 2.45 Å, 1 Ga at 2.65 Å and 6 Mg at 2.71 to 3.09 Å"}, "lowest_mixture_of_other_formulas": [{"formula": "MgNiGa", "space_group": "Cmcm", "share_of_atoms": 0.667, "formation_energy_eV_per_atom": -0.383, "structure_is_from": "our own calculations"}, {"formula": "Mg2Ga", "space_group": "P-62c", "share_of_atoms": 0.333, "formation_energy_eV_per_atom": -0.154, "structure_is_from": "the Materials Project"}], "energy_above_that_mixture_meV_per_atom": 48}, "notes_on_the_results": {"notes": ["The relaxed crystal is itself among the listed phases, one from Alexandria.", "No lower state came from starting with parallel spins."]}, "run_times": {"relaxation_and_ground_state": ["The learned potential PET-OMat, first guess at the structure, which DFT may not use (9 atoms): 9 s on 4 vCPUs (AMD EPYC).", "r²SCAN single point, 2 runs (9 atoms): 11 s (240 k-points, light settings) and 14 s (72 k-points, spin-polarised) on 4 vCPUs (AMD EPYC).", "r²SCAN single point, 3 runs (9 atoms): from 9 s (240 k-points, spin-polarised, light settings) to 11 s (576 k-points) on 16 vCPUs (AMD EPYC), summing to 31 s.", "r²SCAN relaxation, 2 runs (9 atoms): 10 s (270 k-points, 5 steps) and 18 s (576 k-points, 4 steps) on 16 vCPUs (AMD EPYC).", "r²SCAN single point with band energies (9 atoms, 320 k-points, bands at 431 k-points): 11 s on 16 vCPUs (AMD EPYC).", "Together these used 21 vCPU-minutes."]}}